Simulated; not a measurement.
{"step": "NiCp(NO)* → Ni(cyclo[CCHCHCHCH])(NO)* + H*", "covered_by": "Cl*, 6 in the cell, or 5.2 a nm²", "abbreviations": {"Cp": "cyclopentadienyl, C5H5"}, "face": "NiSi(111)", "about": "Part of a network of reactions for the thermal atomic layer deposition of NiSi on itself. The slab was cut from the crystal at rev-vdW-DF2's lattice (a = 5.156, b = 3.364, c = 5.600 Å), and is 8.2 Å thick, with its lowest 57% of atoms held and Ni and Si outermost. In rev-vdW-DF2 it had the lowest surface energy, by only 1 to 3%, of 39 endings of 9 low-index faces that aren't polar, each in its smallest cell, at chemical potentials midway between those of the film's equilibria with its two neighbouring solids. In rev-vdW-DF2's tests of this slab with Cl, CO and an adatom, a finer k-mesh than the energies' moved an energy of adsorption by up to 0.01 eV (0.8%), a wider cell (where the site was the same) by 0.009 eV (0.7%), and more held layers by 0.03 eV (2.3%), where the percentages are of those energies' mean size.", "method": "Plane-wave PAW DFT in our DFT code. rev-vdW-DF2 made the structures and vibrations, from starts that learned potentials proposed, and r²SCAN+rVV10, optB88-vdW and RPBE are single points on those structures. optB88-vdW is close kin to rev-vdW-DF2, so their agreement shows little. RPBE has no dispersion, so it binds large fragments too weakly, to the slab and to each other. A star marks what is adsorbed. Energies are electronic, with no zero-point energy unless they say so. PET-MAD ran with D3 dispersion. The slab is Ni42Si48, with its lowest 51 atoms held, in a cell of 1.16 nm² by 25 Å, with a dipole correction. Its k-mesh is 2×2 shifted for structures and 3×3 shifted for energies, which are extrapolated from a Gaussian smearing of 0.2 eV. Each energy had a search for lower electronic states. rev-vdW-DF2's also tested for a magnet, and the other methods have spin only where it found one. In a bond or a structure the slab's atoms are marked (s) and the layer's (l), and z is from the slab's highest atom under the layer alone. Atoms count as bonded within 1.22 times the sum of their covalent radii plus 0.1 Å, and hollows of different stacking aren't told apart. Wavenumbers are with the slab held still, so by the reduced mass the stretch of a bond to one of its atoms is too low, by up to about half where that atom is much the lighter. The layer is held still too, so the stretch of a heavy atom's bond to one of its light atoms can be several times too low. The layer's copies are spectators, and whatever the equation names is added to them. Every structure has that same count, which stay whole on the slab but are arranged anew, and its energy is taken against the layer alone, as its own search arranged it, which needn't be the lowest way. What is added can squeeze the spectators into the rest of a small cell, which can cost more than on a wide face at this coverage. Only a metal atom that is added, bare or in a complex, may bond to spectators, and not if one of its ligands is their like. Any other bond to one counts as another species, and so as another step. Whether such a layer would form, or last at a process's temperature, isn't tested here. Each reactant and product is at its lowest found, in a cell of its own with the whole layer. But NiCp(NO)* was sought by landing the free molecule, so a lower form may lie behind a barrier. A path may pass through such a form, and the values still count from the given one.", "the_layer_alone_in_rev-vdW-DF2": {"copies_by_their_bonds": {"Cl to 1 Si": 6}}, "search": "The learned potential PET-MAD began 18 scans and 40 guesses with the bonds half made, tried tops in 112 further arrangements of the spectators, and refined the lowest. DFT tried 3 of its lowest paths, and a lower one may exist. Moves between sites, of the spectators too, are taken to be faster than the step.", "known_errors": ["Against 15 barriers of small molecules on Ru, Rh, Ir and NiAl, derived from measurements (three are those of functionals that match molecular beams, one of them RPBE), the mean absolute error was 0.41 eV (46% of the mean size) in rev-vdW-DF2, 0.50 (55%) in r²SCAN+rVV10, 0.35 (39%) in optB88-vdW and 0.16 (18%) in RPBE. On average rev-vdW-DF2 put the 7 from the gas 0.56 eV (77%) too low, the 5 splittings on the surface 0.29 eV (31%) too low and the 3 recombinations 0.28 eV (22%) too high. In rev-vdW-DF2, 29 differences between them of over 0.2 eV (0.87 on average) were 58% off, and 86% had the right sign. So rev-vdW-DF2 missed our pass mark (0.2 eV and 25%, with differences under 50% off and 85% right in sign). RPBE met it. Trends between faces are barely tested. No measured case had a halogen, a precursor or a large ligand, or was on Mo or a silicide.", "In all 26 whole reactions that were checked against tabulated enthalpies (of metal halides, carbonyls and RuO₄), all four methods put the way from the gaseous precursor to the film too far uphill, by a mean 1.6 to 1.9 eV a molecule (47% to 57% of the mean size). Their spread doesn't show this error, and how it's shared among the steps is unknown.", "That check is of clean faces. Among spectators only two values were checked, water's binding among O on Ru and CO's barrier to burning among O on Rh (with 0.44 of a layer, against the measured 0.5), and the mean absolute error was 0.18 eV (20% of the mean size) in rev-vdW-DF2, 0.33 (37%) in r²SCAN+rVV10, 0.18 (21%) in optB88-vdW and 0.27 (30%) in RPBE. These are too few for a pass.", "A lower arrangement may exist. A fragment that is no step's reactant has seldom had such a start.", "Of 161 random states and tops on covered faces, a search twice as long from another seed found one lower by over 0.1 eV for 29 (18%), by 1.12 eV at most, and only a higher one for 25. It found one for 1 of the 2 that had none.", "In 14 random cases with no spin in the narrower cells, VASP's r²SCAN+rVV10 gave the saddles' heights over their two ends within 0.008 eV of this program's on average (1.0% of their mean size), and 0.04 eV at worst."], "outcome": "The top is a saddle that was converged on DFT's forces, with a negative curvature along its mode. DFT relaxations from its two sides gave the structures before and after it. Those could stop at 0.05 eV/Å, so either may be a shelf and no true minimum.", "top_above_the_reactants_eV": {"covered": {"r²SCAN+rVV10": 2.58, "optB88-vdW": 2.44, "RPBE": 2.36}, "clean": {"rev-vdW-DF2": 1.66, "r²SCAN+rVV10": 1.68, "optB88-vdW": 1.76, "RPBE": 1.93}}, "top_above_the_free_molecule_eV": {"covered": {"r²SCAN+rVV10": 0.36, "optB88-vdW": 0.55, "RPBE": 2.78, "signs": "agree"}, "clean": {"rev-vdW-DF2": -1.11, "r²SCAN+rVV10": -1.58, "optB88-vdW": -1.1, "RPBE": 0.6}}, "rise_of_the_top_from_the_clean_face_eV": {"r²SCAN+rVV10": 1.94, "optB88-vdW": 1.65, "RPBE": 2.18, "signs": "agree"}, "entrance": "PET-MAD pressed the molecule through the layer onto the slab and lifted it off in several ways, and DFT relaxed only the highest point of the lowest one or two, with the height of its centre held and springs that keep its bonds from stretching far, which can raise it. A point whose layer then moved by over 0.8 Å is passed over, so the easiest way in may be lower. It lay 4.6 Å from the slab, and at -0.18 eV against the free molecule in rev-vdW-DF2. So no clear barrier over the gas was seen, but the potential may hide one further in.", "rates": {"about": "By transition-state theory, at kT/h over the highest in free energy of the top and the two sides, with no tunnelling, diffusion or count of equivalent paths. Where two fragments meet, a constant is per site, and is to be multiplied by both coverages. The adsorbate's atoms vibrate harmonically on a rigid slab, with imaginary modes and those under 50 cm⁻¹ raised to that, which understates the entropy of what is loosely bound. They leave out the layer's own vibrations and the entropy of its arrangements. The products apart have no energy here, so no rise to them is counted.", "°C": [200, 300, 400], "forward": {"rev-vdW-DF2_zero_point_change_to_the_top_eV": -0.22, "rev-vdW-DF2_prefactor_over_the_top_at_300_°C_per_s": "9.6e+12", "log10_rate_constant_per_s": {"rev-vdW-DF2": [-10.6, -6.4, -3.5], "r²SCAN+rVV10": [-12.3, -7.8, -4.7], "optB88-vdW": [-10.8, -6.5, -3.6], "RPBE": [-10.0, -5.9, -3.0], "range": [2.3, 1.9, 1.7], "range_without_RPBE": [1.7, 1.4, 1.2]}}, "from_the_gas": {"about": "Of an ideal gas that is trapped at every collision, and then either leaves or takes this step, on 15 sites a nm². It assumes a free way to where the path begins, which may be a ready hole in the layer, so the real chance may be orders of magnitude lower.", "collisions_per_site_and_s_at_10_Pa": [6500.0, 5900.0, 5500.0], "log10_chance_per_collision_if_the_way_in_is_free": {"rev-vdW-DF2": [-10.7, -9.7, -8.9], "r²SCAN+rVV10": [-7.7, -7.2, -6.8], "optB88-vdW": [-9.8, -9.0, -8.3], "RPBE": [-33.6, -28.6, -25.0], "range": [25.9, 21.4, 18.2], "range_without_RPBE": [3.0, 2.5, 2.1]}}}, "in_rev-vdW-DF2": {"apart": {"NiCp(NO)*": "Ni to 2 Si; N to 1 Ni and 2 Si; O to 1 Si"}, "along_the_path": {"before": {"eV_against_the_top_on_the_structures_mesh": -1.31, "parting_C10–H11_Å": 1.11, "bonded": "Ni to 1 Si; C to 1 Si; N to 2 Si; O to 1 Si"}, "top": {"eV_against_the_top_on_the_structures_mesh": 0.0, "parting_C10–H11_Å": 1.61, "bonded": "Ni to 1 Si; C to 1 Si; H to 1 Si; N to 2 Si; O to 1 Si"}, "after": {"eV_against_the_top_on_the_structures_mesh": -0.98, "parting_C10–H11_Å": 2.74, "bonded": "Ni to 1 Si; C to 1 Si; H to 1 Ni; N to 2 Si; O to 1 Si"}}, "at_the_top": {"bonds_to_the_slab_Å": {"Ni1–Si(s)": [2.26], "C10–Si(s)": [1.88], "H11–Si(s)": [1.82], "N12–Si(s)": [1.78, 1.94], "O13–Si(s)": [1.75]}, "own_bonds_Å": {"Ni1–C2": 2.3, "Ni1–C4": 2.23, "C2–C4": 1.4, "Ni1–C6": 2.06, "C4–C6": 1.44, "Ni1–C8": 2.03, "C6–C8": 1.42, "Ni1–C10": 2.22, "C2–C10": 1.46, "C8–C10": 1.47, "Ni1–N12": 1.91, "N12–O13": 1.46}, "bader_charge_e": -2.52, "bader_charges_e": {"Ni1": 0.41, "C2": -0.07, "C4": -0.08, "C6": -0.1, "C8": -0.09, "C10": -0.73, "N12": -1.22, "O13": -0.91}, "work_function_eV": {"the_layer_alone": 5.55, "with_it": 4.86}, "wavenumbers_cm-1": "1345i 80 100 119 153 171 202 223 254 299 341 374 404 523 543 580 693 747 775 783 791 809 835 862 880 980 1026 1039 1100 1136 1162 1252 1320 1374 1405 3128 3143 3148 3178", "to_the_nearest_spectators_Å": ["H3–Cl(l) 2.41", "C8–Cl(l) 3.04", "O13–Cl(l) 3.11"], "structure_Å": "Ni1 0.00 0.00 1.88; C2 2.09 0.19 2.82; H3 2.87 -0.55 2.84; C4 1.08 0.33 3.79; H5 0.99 -0.28 4.69; C6 0.20 1.38 3.38; H7 -0.67 1.76 3.92; C8 0.67 1.90 2.15; H9 0.23 2.73 1.62; C10 1.88 1.17 1.76; H11 3.14 1.99 1.19; N12 -0.25 -1.51 0.73; O13 -1.26 -2.52 1.03; Si(s) -0.82 0.08 -0.23; Si(s) 2.32 0.95 -0.06; Si(s) 0.98 -2.04 -0.43; Si(s) -2.11 -2.77 -0.48; Cl(l) 4.19 -2.14 1.59; Cl(l) 2.28 4.48 2.05; Cl(l) -2.70 -5.20 1.65"}}, "notes": ["In RPBE the reactant lies above the free molecule at this structure, so barriers and rates from that state mean little there."], "run_times": ["a search for a fragment's layers with the learned potential PET-MAD (106 atoms): 2,197 s on 16 vCPUs (AMD EPYC).", "anneals by molecular dynamics, and relaxations with a learned potential, and not DFT (96 atoms): 116 s on one shared H100.", "relaxations with a learned potential, and not DFT (96 atoms): 2 s on one shared H100.", "rev-vdW-DF2 relaxation of a slab in our DFT code, 5 runs (96 atoms): 45 to 91 s each on 16 vCPUs (AMD EPYC).", "rev-vdW-DF2 single point on a slab in our DFT code, with a search for lower electronic states, 3 runs (96 to 109 atoms): 52 to 286 s each on 16 vCPUs (AMD EPYC, Intel Xeon).", "a search for a fragment's poses with the learned potential PET-MAD (103 atoms): 1,452 s on 16 vCPUs (AMD EPYC).", "a search for a step's saddles with the learned potential PET-MAD, 2 runs (103 to 109 atoms): 1,978 to 2,533 s each on 16 vCPUs (AMD EPYC).", "a search for a fragment's poses among spectators with the learned potential PET-MAD (109 atoms): 983 s on 16 vCPUs (AMD EPYC).", "rev-vdW-DF2 search for a saddle and its ends in our DFT code, with the learned potential PET-MAD choosing the steps (109 atoms): 1,010 s on 16 vCPUs (Intel Xeon).", "r²SCAN+rVV10 single point on a slab in our DFT code, with a search for lower electronic states, 2 runs (96 to 109 atoms): 141 to 182 s each on 16 vCPUs (AMD EPYC).", "optB88-vdW single point on a slab in our DFT code, with a search for lower electronic states, 2 runs (96 to 109 atoms): 61 to 62 s each on 16 vCPUs (AMD EPYC).", "RPBE single point on a slab in our DFT code, with a search for lower electronic states, 2 runs (96 to 109 atoms): 45 to 57 s each on 16 vCPUs (AMD EPYC).", "rev-vdW-DF2 force constants of an adsorbate by finite differences in our DFT code, 3 runs (109 atoms): 404 to 1,921 s each on 16 vCPUs (AMD EPYC, Intel Xeon)."]}